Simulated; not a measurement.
{"formula": "TlBaTaS4", "space_group": "Pnma", "property": "electric field gradients and quadrupole couplings", "method": {"name": "r²SCAN+rVV10", "program": "dft", "known_error": "In our tests on 74 crystals, 83 quadrupole couplings of various elements lay typically 10% from the measured ones, and within 25% four times in five, though small ones can be far off."}, "notes": ["The gradients are for atoms at rest. Vzz is the tensor's principal value of largest size. A coupling is the size of eQVzz/h, for the isotope's tabulated quadrupole moment Q (Stone, IAEA, INDC(NDS)-0833, 2021). A site's number counts its element's sites in the structure's order.", "Spin–orbit coupling is left out, which can move the gradients at and beside Tl and Ta. In our tests it moved some heavy elements' by next to nothing, and Bi's in Bi₂Se₃ by over half.", "We haven't compared a gradient at Tl with measurement, so the known error doesn't cover it.", "The remaining notes are on the crystal's structure and ground state.", "The gap in r²SCAN+rVV10 is typically 20 to 30% too narrow, by our tests.", "With spin–orbit coupling a gap in r²SCAN+rVV10 is usually too narrow, so it needn't be nearer the real one than the gap without."], "caution": "Some of these results are doubtful; see the notes after them.", "values": {"sites": {"Tl": {"Vzz_1e21_V_per_m2": -3.81, "asymmetry": 0.34}, "Ba": {"Vzz_1e21_V_per_m2": 7.39, "asymmetry": 1.0, "isotope": "137Ba", "quadrupole_coupling_size_MHz": 42.2, "highest_NQR_line_MHz": 24.3}, "Ta": {"Vzz_1e21_V_per_m2": -3.17, "asymmetry": 0.4, "isotope": "181Ta", "quadrupole_coupling_size_MHz": 243, "highest_NQR_line_MHz": 51.2}, "S1": {"Vzz_1e21_V_per_m2": -0.96, "asymmetry": 0.13, "Vzz_axis": "at 12° to its shortest bond (to Ta)", "isotope": "33S", "quadrupole_coupling_size_MHz": 1.62, "highest_NQR_line_MHz": 0.81}, "S2": {"Vzz_1e21_V_per_m2": -1.05, "asymmetry": 0.27, "Vzz_axis": "at 33° to its shortest bond (to Ta)", "isotope": "33S", "quadrupole_coupling_size_MHz": 1.76, "highest_NQR_line_MHz": 0.89}, "S3": {"Vzz_1e21_V_per_m2": -1.72, "asymmetry": 0.26, "Vzz_axis": "towards a neighbouring Ta", "isotope": "33S", "quadrupole_coupling_size_MHz": 2.89, "highest_NQR_line_MHz": 1.46}}}, "structure": {"cell": {"a": 9.235, "b": 6.956, "c": 12.46}, "sites": [["Tl", "4c", 0.1353, 0.25, 0.0691], ["Ba", "4c", 0.4749, 0.25, 0.824], ["Ta", "4c", 0.2323, 0.25, 0.4236], ["S", "4c", 0.3022, 0.25, 0.5979], ["S", "4c", 0.4866, 0.25, 0.0879], ["S", "8d", 0.1745, 0.0135, 0.8446]], "relaxed_in": "r²SCAN+rVV10", "starting_structure": "a guess, made by putting other elements into another crystal's structure, and relaxing or resizing it with learned potentials"}, "ground_state": {"method": "r²SCAN+rVV10", "program": "dft", "energy_above_hull_meV_per_atom": 0, "magnetic_order": "none"}, "notes_on_the_results": {"notes": ["By Löwdin's projections, S1's p orbital along the axis of Vzz holds 1.50 electrons, and the two across it 1.56 each on average; S2's p orbital along the axis of Vzz holds 1.52 electrons, and the two across it 1.56 each on average; S3's p orbital along the axis of Vzz holds 1.49 electrons, and the two across it 1.56 each on average. These counts move charge from anions to cations, so they compare only between sites with like neighbours, and to about 0.03 electron. In our tests an imbalance of under 0.2 electron followed the gradient poorly.", "Where the asymmetry is near 1, Vzz's sign and axis say little.", "The remaining notes are on the crystal's structure and ground state.", "The crystal's relaxation began in space group Pna2_1 with 28 atoms in the primitive cell, and ended within 0.03 Å of the higher symmetry of space group Pnma."]}, "run_times": {"this_property": ["r²SCAN+rVV10 single point with electric field gradients (28 atoms, 48 k-points): 50 s on 16 vCPUs (Intel Xeon).", "r²SCAN+rVV10 single point (28 atoms, 48 k-points): 42 s on 16 vCPUs (Intel Xeon).", "Together these used 25 vCPU-minutes."]}}